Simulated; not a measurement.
{"formula": "Y5Al2Te", "space_group": "I4/mcm", "property": "a calculation that gave no result", "of": {"calculation": "magnetocrystalline anisotropy", "settings": {"functional": "r2SCAN", "self-consistent": false}}, "method": {"name": "magnetocrystalline anisotropy, for the crystal as relaxed in r²SCAN", "program": "dft"}, "notes": ["The remaining notes are on the crystal's structure and ground state.", "r²SCAN can give a metal moments that are too large, or that the real one lacks, and can choose the wrong order."], "structure": {"cell": {"a": 7.925, "c": 13.891}, "sites": [["Y", "4c", 0, 0, 0], ["Y", "16l", 0.1628, 0.6628, 0.1459], ["Al", "8h", 0.3734, 0.8734, 0], ["Te", "4a", 0, 0, 0.25]], "relaxed_in": "r²SCAN", "starting_structure": "a calculated one from the Alexandria database"}, "ground_state": {"method": "r²SCAN", "program": "dft", "energy_above_hull_meV_per_atom": 44, "magnetic_order": "ferromagnetic"}, "notes_on_the_results": {"notes": ["The anisotropy is not settled, since the spins' response to spin–orbit coupling could not be solved."]}, "run_times": {"this_calculation": ["r²SCAN single point with force-theorem magnetic anisotropy, stopped by an error (16 atoms, 5×5×5 k-mesh, spin-polarised): 60 s on 16 vCPUs (AMD EPYC)."]}}